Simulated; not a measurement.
{"formula": "Ca4RhPt", "space_group": "C2/c", "property": "relaxed structure and formation energy", "method": {"name": "r²SCAN", "program": "our DFT code", "known_error": "On alloys and other crystals with few anions or none in our tests, it missed measured formation enthalpies by 0.05 eV per atom and volumes by 1.5% on average. Its competing phases and elements may have used any of our builds. Put on one zero, their energies agreed within 0.13 meV per atom in nine of ten, but about one magnetic run in fifty ended in another state."}, "notes": ["A learned potential took the relaxation's first steps, and DFT finished it. No distortion of lower symmetry was looked for, except any that an order of spins or orbitals brings, so the crystal may be unstable against one.", "The values with spin–orbit coupling rest on a further run, with no atom moved. All the others leave it out. In our tests on six compounds, our DFT code and VASP differed by 0.01 eV per atom on average in the coupling's effect on the formation energy.", "The hull is built from a list of measured and predicted phases of these elements, in the same method. Most of those were relaxed by a learned potential and then loosely by DFT, which in a few left the potential's cell as it was.", "In our tests the cohesive energies of 22 transition metals missed by 0.4 eV per atom on average, and a compound carries its elements' errors in proportion.", "The states at the Fermi level are averaged over about 0.1 eV.", "A label such as Ca1 counts that element's sites, in the structure's order.", "The formation energy is relative to fcc Ca, fcc Rh and fcc Pt.", "Our list of phases has no other structure of this formula, so none was compared."], "values": {"formation_energy_eV_per_atom": -0.592, "energy_above_hull_meV_per_atom": 0, "cohesive_energy_eV_per_atom": 3.83, "band_gap_eV": 0.0, "states_at_fermi_level_per_eV_per_atom": 0.45, "unenhanced_sommerfeld_coefficient_mJ_per_K2_per_mol_of_atoms": 1.06, "density_g_per_cm3": 4.72, "volume_Å3_per_atom": 26.89, "magnetic_order": "none", "formation_energy_with_spin_orbit_eV_per_atom": -0.571, "band_gap_with_spin_orbit_eV": 0.0, "states_at_fermi_level_with_spin_orbit_per_eV_per_atom": 0.46, "dimensions_of_bonding": 3, "is_polar": false, "nearest_neighbours_Å": {"Ca–Rh": 2.86, "Ca–Pt": 2.92}, "neighbours": {"Ca1": "2 Rh at 3.01 and 3.02 Å, 2 Pt at 3.01 and 3.08 Å and 8 Ca at 3.39 to 3.83 Å", "Ca2": "2 Rh at 2.86 and 2.91 Å, 2 Pt at 2.92 and 3.13 Å and 9 Ca at 3.39 to 3.83 Å", "Rh": "8 Ca at 2.86 to 3.02 Å and 2 Rh at 3.20 Å", "Pt": "8 Ca at 2.92 to 3.13 Å"}, "lowest_mixture_of_other_formulas": [{"formula": "Ca7Pt3", "space_group": "Pnma", "share_of_atoms": 0.556, "formation_energy_eV_per_atom": -0.769, "structure_is_by_analogy": true}, {"formula": "Ca5Rh2", "space_group": "C2/c", "share_of_atoms": 0.34, "formation_energy_eV_per_atom": -0.333, "structure_is_from": "Alexandria"}, {"formula": "CaRh2", "space_group": "P6_3/mmc", "share_of_atoms": 0.104, "formation_energy_eV_per_atom": -0.448, "structure_is_by_analogy": true}], "energy_above_that_mixture_meV_per_atom": -4}, "structure": {"cell": {"a": 9.143, "b": 13.32, "c": 6.402, "beta": 124.13}, "sites": [["Ca", "8f", 0.1274, 0.1774, 0.0943], ["Ca", "8f", 0.1994, 0.4429, 0.2637], ["Rh", "4e", 0, 0.0033, 0.25], ["Pt", "4e", 0, 0.6366, 0.25]], "relaxed_in": "r²SCAN", "before_relaxation": {"source": "a calculated one from the Alexandria database", "space_group": "C2/c", "cell": {"a": 9.172, "b": 13.36, "c": 6.416, "beta": 123.78}, "sites": [["Ca", "8f", 0.1266, 0.1773, 0.0933], ["Ca", "8f", 0.1988, 0.4421, 0.2653], ["Rh", "4e", 0, 0.003, 0.25], ["Pt", "4e", 0, 0.6364, 0.25]]}}, "notes_on_the_results": {"notes": ["The relaxed crystal is itself among the listed phases, one from Alexandria.", "No lower state came from starting with parallel spins."]}, "run_times": {"relaxation_and_ground_state": ["The learned potential PET-MAD, first guess at the structure, which DFT may not use (12 atoms): 12 s on 4 vCPUs (AMD EPYC).", "Our DFT code, r²SCAN single point, 2 runs (12 atoms): 19 s (120 k-points, light settings) and 27 s (36 k-points, spin-polarised) on 4 vCPUs (AMD EPYC).", "Our DFT code, r²SCAN single point, 3 runs (12 atoms): from 13 s to 17 s (both of those: 120 k-points, spin-polarised, light settings) on 16 vCPUs (AMD EPYC), summing to 44 s.", "Our DFT code, r²SCAN relaxation (12 atoms, 120 k-points, 4 steps): 16 s on 16 vCPUs (AMD EPYC).", "Our DFT code, r²SCAN single point with band energies (12 atoms, 150 k-points, bands at 186 k-points): 14 s on 16 vCPUs (AMD EPYC).", "Our DFT code, r²SCAN single point with density of states (12 atoms, 60 k-points, 480-point k-mesh for the density of states): 17 s on 16 vCPUs (AMD EPYC).", "Our DFT code, r²SCAN+SOC single point with density of states (12 atoms, 60 k-points, 480-point k-mesh for the density of states): 44 s on 16 vCPUs (AMD EPYC).", "Together these used 40 vCPU-minutes."]}}